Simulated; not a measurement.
{"reaction": "BMe3(NH3) → BMe3 + NH3", "what": "Loss of NH3 from amminetrimethylboron as a neutral molecule, in the gas", "ligands": {"Me": "methyl", "NH3": "ammine"}, "about": "Each species is calculated as one uncharged molecule in vacuum, in its lowest form found, whatever its form in a real solid, liquid or vapour. Molecules are chosen to fill series, and some have never been made.", "series": ["Loss of NH3 from MMe3(NH3) as a neutral molecule, in the gas", "Loss of L from BMe3L as a neutral molecule, in the gas", "Loss of NH3 from B(NH3)Z3 as a neutral molecule, in the gas"], "method": {"program": "The DFT code, in Gaussian basis sets, with all electrons and scalar relativity (X2C).", "structures": "Shapes, conformers and spins were searched with the learned potential OrbMol-v2. The lowest few of each spin were then relaxed in PBE0-D3(BJ), which also gave the harmonic vibrations. That used x2c-TZVPPall on C and H, and the energies' basis on other atoms.", "energies": "Single points on those structures, each with a search for lower electronic states, in x2c-TZVPPall (quadruple zeta from K on) with added diffuse functions, and with no counterpoise correction. Open shells are unrestricted, and so is a singlet where that lowers it. Each species has the spin that is lowest in ωB97M-V, which is the main method. ωB97M(2) is a double hybrid.", "CCSD(T)": "On restricted Hartree–Fock orbitals, in x2c-TZVPPall, plus MP2's change on going to x2c-QZVPPall with added diffuse functions. Hf to Hg instead have cc-pwCVTZ-PP and cc-pwCVQZ-PP, with core potentials. The valence is correlated, with any shells just under it, and the rest is frozen. It isn't extrapolated to a complete basis.", "thermal_terms": "An ideal gas at 1 bar, of rigid rotors with PBE0-D3(BJ)'s unscaled harmonic vibrations. The entropy of modes under about 100 cm⁻¹ is damped by Grimme's formula. Only one conformer counts, so entropies and free energies of floppy molecules are rough. All the methods share these terms, and the spin–orbit shift.", "charges_and_bond_orders": "Intrinsic charges and spin populations come from the DFT code's own form of intrinsic atomic orbitals, and bond orders are Wiberg–Mayer indices in similar orbitals.", "spin_orbit_coupling": "Only degenerate radicals' first-order lowering is counted, from their PBE0 orbitals, or for a free atom from the DFT code's built-in PBE atom."}, "check_against_measurements": "On 25 measured binding enthalpies of neutral ligands (mostly CO on transition metals, and amines and ethers on group 13), ωB97M-V is off by a mean of 13 kJ/mol (12%), and misses the marks that were set beforehand. Its changes between like molecules are 52% off, and 23 of the 27 clear ones have the right sign. The other methods' mean errors are PBE0-D3(BJ) 14% (a miss), r²SCAN-D4 17% (a miss), ωB97M(2) 27% (a miss), CCSD(T) 9.9% on 18. CCSD(T)'s leaves out 2 cases with a free Cu atom or opposed spins, withheld by a rule made after this check showed that such values can be far off.", "check_of_the_search": "Of 139 random reactions that were searched again, with 2.5 times the effort and other random starts, 0 of 263 species and 2 of 32 saddles came out over 4 kJ/mol lower. The largest fall in a barrier was 41 kJ/mol (13%). The reaction enthalpies moved by a mean of 0.1 kJ/mol (0.04%). That leaves out 1 whose repeat hadn't ended.", "products_less_reactants": {"enthalpy_at_298_K_kJ_per_mol": {"ωB97M-V": 55.0, "PBE0-D3(BJ)": 61.9, "r²SCAN-D4": 56.7, "ωB97M(2)": 58.9, "CCSD(T)": 60.0}, "agreement": "The 5 values agree on its sign. They span 7 kJ/mol, or 13% of ωB97M-V's.", "its_parts_kJ_per_mol": {"ωB97M-V electronic energy": 67.9, "spin–orbit shift": 0.0, "PBE0-D3(BJ) zero-point energy": -20.2, "heating to 298 K": 7.3}, "PBE0-D3(BJ)_entropy_at_298_K_J_per_mol_K": 174, "ωB97M-V_Gibbs_energy_at_1_bar_kJ_per_mol": {"298 K": 3, "500 K": -30, "700 K": -61}, "D3(BJ)_dispersion's_part_of_PBE0's_value_kJ_per_mol": 9.8}, "the_broken_bond_in_PBE0-D3(BJ)": {"ligand": "NH3", "distances_Å": {"B–N": 1.67}, "bond_order": 0.67, "relaxed_force_constant_N_per_m": 143, "ligand's_intrinsic_charge_e": 0.42, "ligand's_Bader_charge_e": 0.08, "electronic_energy_to_part_the_unrelaxed_fragments_kJ_per_mol": 143, "their_relaxation_afterwards_kJ_per_mol": {"the rest": -68, "the ligand": 0}}, "ceilings_on_the_rate": {"method": "A rough ceiling, as no path was searched: the equilibrium constant, times the rate at which the two products would rejoin if every collision of hard spheres 5 Å across did so, and at most kT/h. A barrier to rejoining, a change of spin or the need to line up makes the real rate lower, perhaps by powers of ten. It's the forward rate alone, in the high-pressure limit, so a small molecule at a reactor's pressure can be far slower, and a surface far faster. The rates aren't checked against measurements, and an error of 10 kJ/mol changes one 8-fold at 300 °C. The methods share their entropies, whose error can be tenfold too, and isn't in the spread.", "200 °C": {"log10_of_the_rate_per_s": {"ωB97M-V": 12.8, "PBE0-D3(BJ)": 12.1, "r²SCAN-D4": 12.6, "ωB97M(2)": 12.4, "CCSD(T)": 12.3}, "spread_across_methods_in_powers_of_ten": 0.8, "in_ωB97M-V": {"set_by": "the products' parting", "ΔH_kJ_per_mol": 55, "log10_of_the_prefactor_of_exp(−ΔH/RT)_per_s": 18.9}}, "300 °C": "In every method it's at the cap that kT/h sets, 10^13.1 per s, so the energies don't limit it.", "400 °C": "In every method it's at the cap that kT/h sets, 10^13.1 per s, so the energies don't limit it."}, "species": [{"species": "BMe3(NH3)", "name": "amminetrimethylboron", "formula": "C3H12BN", "spin": "singlet", "starts_relaxed": {"by the learned potential": 32, "by DFT, until clearly higher": 1}, "in_PBE0-D3(BJ)": {"bonds_to_the_centre": [{"ligand": "Me", "count": 3, "distances_Å": {"B–C": 1.615}, "bond_order": 0.95, "relaxed_force_constant_N_per_m": 310, "ligand's_intrinsic_charge_e": -0.21}, {"ligand": "NH3", "count": 1, "distances_Å": {"B–N": 1.67}, "bond_order": 0.67, "relaxed_force_constant_N_per_m": 143, "ligand's_intrinsic_charge_e": 0.42}], "angles_degrees": {"C–B–C": [114], "C–B–N": [105]}, "centre's_charge_e": {"intrinsic": 0.21, "Bader": 1.97}, "dipole_moment_D": 4.52, "highest_filled_level_eV": -7.39, "orbital_gap_eV": 6.64, "zero_point_energy_kJ_per_mol": 406.2, "entropy_at_298_K_J_per_mol_K": 341, "strongest_harmonic_infrared_bands_[cm⁻¹,km/mol]": [[1151, 112], [1299, 174], [1317, 106], [2996, 124], [3055, 188]], "atoms_Å": "B 0.000 0.000 0.000; C 1.096 -0.997 -0.644; H 1.144 -1.924 -0.065; H 0.864 -1.294 -1.675; H 2.114 -0.586 -0.644; C -1.520 -0.537 -0.112; H -2.265 0.184 0.247; H -1.646 -1.433 0.503; H -1.808 -0.824 -1.131; C 0.395 0.548 1.467; H 1.398 0.992 1.513; H -0.309 1.293 1.860; H 0.397 -0.276 2.187; N 0.039 1.354 -0.978; H -0.198 1.111 -1.934; H 0.964 1.770 -0.975; H -0.624 2.049 -0.652"}}, {"species": "BMe3", "name": "trimethylborane", "formula": "C3H9B", "spin": "singlet", "starts_relaxed": {"by the learned potential": 16, "by DFT, until clearly higher": 1}, "in_PBE0-D3(BJ)": {"bonds_to_the_centre": [{"ligand": "Me", "count": 3, "distances_Å": {"B–C": 1.568}, "bond_order": 1.03, "relaxed_force_constant_N_per_m": 368, "ligand's_intrinsic_charge_e": -0.14}], "angles_degrees": {"C–B–C": [120]}, "centre's_charge_e": {"intrinsic": 0.41, "Bader": 2.01}, "dipole_moment_D": 0.0, "highest_filled_level_eV": -8.5, "orbital_gap_eV": 8.29, "zero_point_energy_kJ_per_mol": 295.4, "entropy_at_298_K_J_per_mol_K": 322, "strongest_harmonic_infrared_bands_[cm⁻¹,km/mol]": [[985, 27], [1180, 108], [1324, 262], [3081, 29], [3124, 89]], "atoms_Å": "B 0.000 0.000 0.000; C 1.081 -0.205 -1.118; H 1.787 0.635 -1.079; H 0.628 -0.141 -2.113; H 1.655 -1.131 -1.052; C -0.105 -1.022 1.185; H 0.853 -1.059 1.718; H -0.892 -0.817 1.913; H -0.245 -2.036 0.796; C -0.974 1.227 -0.068; H -1.012 1.754 0.891; H -1.993 0.848 -0.220; H -0.764 1.949 -0.860"}}, {"species": "NH3", "name": "ammonia", "formula": "H3N", "smiles": "N", "spin": "singlet"}], "run_times": ["search over shapes, conformers and spins, with the learned potential OrbMol-v2, 3 runs (4 to 17 atoms): 11 to 58 s each on 4 vCPUs (AMD EPYC).", "PBE0-D3(BJ) relaxations and vibrations, in the DFT code, 3 runs (4 to 17 atoms): 7 to 36 s each on 4 vCPUs (AMD EPYC).", "single points in four functionals, with PBE0's charges and bond orders, in the DFT code, 3 runs (4 to 17 atoms): 15 to 70 s each on 4 vCPUs (AMD EPYC).", "CCSD(T) in a triple-zeta basis, and MP2 in a quadruple-zeta one, in the DFT code (17 atoms): 67 s on 16 vCPUs (AMD EPYC).", "CCSD(T) in a triple-zeta basis, and MP2 in a quadruple-zeta one, in the DFT code (13 atoms): 21 s on 8 vCPUs (AMD EPYC).", "CCSD(T) in a triple-zeta basis, and MP2 in a quadruple-zeta one, in the DFT code (4 atoms): 3 s on 4 vCPUs (AMD EPYC).", "PBE0-D3(BJ) single points of the two unrelaxed fragments, in the DFT code (13 atoms): 4 s on 4 vCPUs (AMD EPYC)."]}